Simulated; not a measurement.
{"material": "amorphous Si₉₃Ca₇ oxynitride with 51% N", "nominal_atomic_percent": {"Ca": 2.76, "N": 30.9, "O": 29.69, "Si": 36.65}, "how_its_cells_were_made": "The learned potential PET-MAD-S 1.6 cooled 6 melts of about 102 atoms (starting temperature 3900 to 4200 K) at 86 to 92 K/ps, with its pressure corrected to DFT's, to 45% of their starting temperature, and then to 300 K in a few ps. VASP, in r²SCAN+rVV10 without spin, then relaxed each glass's atoms and volume at 0 K. Springs kept the hot anions from pairing. So fast a quench leaves more disorder than a real glass has, and the composition may really crystallise or unmix.", "cell": "Number 4 of 6. One cell's values scatter about the glass's.", "atoms_in_the_cell": {"Ca": 3, "N": 30, "O": 28, "Si": 35}, "structure": {"method": "A learned potential's quench, last relaxed in r²SCAN+rVV10 by our DFT code.", "cubic_cell_side_angstrom": 10.634, "positions_angstrom": {"Ca": [[5.8, 8.7, 7.16], [0.24, 9.21, 3.7], [8.64, 3.48, 9.7]], "N": [[4.73, 2.25, 8.12], [7.18, 5.24, 9.26], [0.74, 4.67, 2.09], [10.01, 2.49, 3.23], [8.16, 8.94, 1.55], [9.95, 5.95, 6.12], [4.93, 10.21, 4.51], [2.35, 6.74, 6.36], [7.45, 1.57, 8.84], [4.04, 5.54, 4.57], [1.35, 6.76, 4.04], [6.15, 10.19, 0.7], [8.8, 9.92, 9.64], [2.56, 4.19, 0.3], [10.52, 7.59, 1.94], [5.81, 2.37, 5.5], [6.04, 4.8, 6.61], [6.43, 7.67, 10.43], [2.09, 6.93, 1.14], [3.39, 0.73, 10.32], [0.55, 2.1, 6.06], [9.11, 8.54, 5.29], [2.3, 0.83, 7.4], [4.85, 6.76, 8.2], [1.87, 2.77, 8.77], [8.56, 3.33, 5.32], [3.42, 8.42, 3.94], [7.94, 6.11, 1.44], [1.4, 9.87, 1.54], [2.33, 5.75, 9.05]], "O": [[9.73, 0.5, 4.71], [8.58, 0.98, 1.14], [7.27, 2.14, 3.19], [3.55, 0.33, 2.37], [2.99, 3.61, 3.0], [6.27, 4.43, 3.9], [0.6, 8.54, 9.96], [4.43, 6.12, 0.18], [10.13, 1.47, 8.58], [5.32, 10.36, 8.87], [9.84, 8.07, 7.81], [10.57, 4.39, 9.61], [4.04, 8.69, 10.27], [8.7, 10.57, 7.03], [6.04, 0.23, 6.81], [9.45, 5.2, 3.59], [2.13, 0.21, 4.64], [3.62, 4.4, 7.09], [8.81, 3.51, 1.41], [1.62, 1.98, 1.44], [9.04, 7.28, 10.22], [5.63, 7.45, 5.16], [3.19, 2.59, 5.3], [7.57, 6.04, 5.08], [5.74, 8.12, 2.61], [7.49, 7.14, 7.32], [7.35, 10.63, 4.75], [1.49, 4.46, 5.14]], "Si": [[4.7, 10.21, 10.36], [3.27, 5.94, 7.65], [6.98, 3.11, 4.49], [2.0, 3.53, 1.72], [3.37, 10.17, 3.78], [9.9, 4.08, 2.54], [6.47, 5.87, 7.88], [0.95, 5.96, 5.57], [1.5, 4.24, 9.52], [8.61, 2.1, 2.27], [0.85, 1.84, 7.76], [2.38, 0.55, 1.19], [1.13, 8.38, 0.86], [5.13, 8.53, 4.03], [3.17, 1.64, 8.75], [2.85, 5.84, 0.08], [9.88, 2.17, 4.91], [8.7, 10.12, 5.49], [5.97, 0.67, 5.27], [7.94, 10.28, 0.49], [8.95, 7.42, 1.39], [7.51, 6.32, 10.48], [9.03, 7.42, 6.54], [1.01, 6.34, 2.38], [5.99, 1.09, 8.22], [8.74, 0.58, 8.5], [2.99, 4.09, 4.54], [8.85, 5.06, 5.09], [2.97, 6.94, 4.69], [4.89, 7.33, 9.88], [5.88, 5.64, 4.99], [2.13, 1.42, 5.78], [6.5, 8.58, 1.27], [4.97, 3.42, 6.83], [9.74, 8.49, 9.34]]}}, "density": {"method": "The volume that VASP's r²SCAN+rVV10 gave after the learned potential's quench.", "known_error": "It was 4% from the measured density (root mean square) in 45 oxide glasses and dense films.", "g_per_cm3": 2.72}, "thermal_conductivity": {"method": "Calculated by the harmonic theory of Allen and Feldman, in r²SCAN+rVV10 without spin, by our plane-wave PAW DFT code. That relaxed the cell's atoms again at its volume, to 0.003 eV/Å, and found its force constants by perturbation theory, at 500 eV and Γ. They were interpolated to 4×4×4 wavevectors, with the long-ranged forces of the Born charges. A mode's diffusivity sums its couplings to the others by the heat flux, and we gave that sum's delta function a Gaussian's standard deviation of 1.8 meV, which is four spacings of the lower half of the modes. The modes have Bose–Einstein statistics, and the structure is frozen at every temperature. Anharmonicity, the long free paths of sound waves, any electrons' heat and a film's interfaces are left out.", "known_error": "It usually reads low, and it failed its check on films. For about 55 bulk oxide glasses at room temperature, it gave a median 0.8 of the measured value, and 0.65 to 1.1 for eight in ten. About a quarter of those were measured as diffusivities, which we multiplied by our own heat capacities. For 19 oxide and nitride films the median was 0.8 too, but that range was 0.5 to 1.6, and it predicted the changes between one laboratory's films no better than assuming none. In–Zn and In–Ga–Zn oxides read 0.45 to 0.75, and no oxide of Hf or Zr could be checked. Other temperatures are nearly unchecked, and the cold values can be much lower still, as Si₃N₄'s was at 100 K.", "at_300_k_w_per_m_k": 1.05, "along_x_y_and_z_at_300_k_w_per_m_k": [1.05, 1.12, 0.983], "by_temperature_w_per_m_k": {"100 K": 0.426, "150 K": 0.65, "200 K": 0.82, "250 K": 0.95, "300 K": 1.05, "400 K": 1.19, "500 K": 1.28, "600 K": 1.33}}, "dielectric_response": {"method": "Perturbation theory in r²SCAN+rVV10 by our DFT code, on a shifted 2×2×2 mesh, with the ions' part from the harmonic modes at Γ. One soft mode can dominate that part in a cell.", "known_error": "These weren't themselves checked against measurements. In 356 oxide cells both constants were a median 2% above those of a method in VASP, whose static constant erred by about 25% against measured oxides. That one was 1.6 to 1.8 times too high for five of nine films with much La or Zr, and only 0.4 to 0.6 of the four highest measured constants, those of Nb₂O₅, SrTa₂O₆, LaLuO₃ and a bismuth borate.", "electronic_dielectric_constant": 3.14, "static_dielectric_constant": 6.96, "mean_born_charges_e": {"Ca": 2.45, "N": -2.17, "O": -1.89, "Si": 3.17}}, "run_times": ["r²SCAN+rVV10 relaxation, perturbation theory with a field and Allen–Feldman sums in our DFT code (96 atoms): 382 s on 16 vCPUs (AMD EPYC)."]}